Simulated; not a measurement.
{"formula": "RbBi(SeO4)2", "space_group": "R-3", "property": "refractive index and optical absorption", "method": {"name": "r²SCAN by independent particles, moved to HSE06's gap, without excitons, local fields, phonons or spin–orbit coupling", "program": "dft", "known_error": "In our tests on 54 crystals with direct gaps over 1.2 eV, it missed the refractive index measured below the gap by 3% on average, while Abbe numbers were about a quarter too high, and absorption near the edge was often only half the measured."}, "notes": ["If p, d or f levels of Bi form a band edge, spin–orbit coupling mixes them, which can shrink the spread between polarisations.", "The onsets share the error of HSE06's gap. In our tests on 56 compounds of Tl, Pb or Bi, HSE06 without spin–orbit coupling missed the measured gap by 0.5 eV on average, and was usually too wide.", "Coordinates of k are in the reciprocal axes of the conventional cell.", "The remaining notes are on the crystal's structure and ground state.", "With spin–orbit coupling a gap in r²SCAN is usually too narrow, so it needn't be nearer the real one than the gap without."], "caution": "Some of these results are doubtful; see the notes after them.", "values": {"refractive_index_at_long_wavelengths": 1.81, "electronic_permittivity": 3.27, "refractive_index_at_589_nm": 1.84, "refractive_index_at_589_nm_by_polarisation": {"across c": 1.84, "along c": 1.86}, "birefringence_at_long_wavelengths": 0.023, "birefringence_at_589_nm": 0.024, "abbe_number": 31, "onset_of_direct_absorption_at_1_per_μm_eV": 4.9, "onset_above_band_gap_eV": 0.1, "onset_of_direct_absorption_at_10_per_μm_eV": 5.28, "direct_absorption_at_589_nm_per_μm": 0, "efficiency_of_an_ideal_solar_cell_0.5_μm_thick_by_direct_absorption_percent": 0.0}, "structure": {"cell": {"a": 5.299, "c": 24.871}, "sites": [["Rb", "3a", 0, 0, 0], ["Bi", "3b", 0, 0, 0.5], ["Se", "6c", 0, 0, 0.2464], ["O", "6c", 0, 0, 0.3114], ["O", "18f", -0.0042, 0.2918, 0.2231]], "relaxed_in": "r²SCAN", "starting_structure": "a calculated one from the Alexandria database"}, "ground_state": {"method": "r²SCAN", "program": "dft", "energy_above_hull_meV_per_atom": 16, "magnetic_order": "none"}, "notes_on_the_results": {"notes": ["Every transition is moved up by 0.93 eV, which makes the least direct gap 4.88 eV, as in HSE06. The band gap in HSE06 is 4.80 eV, and without phonons nothing is absorbed between the two.", "The transition across r²SCAN's least direct gap, at the zone-boundary point k = (0, 0, 1.5), is allowed: its Kane energy 2|p|²/m is 1.27 eV, as a mean over polarisations (0.00 across c and 3.8 along c).", "Some polarisation reaches 1 per μm at 4.88 eV, and at 5.25 eV all of them do, a spread of 0.37 eV. By axis, it is first reached at 5.25 eV across c and 4.88 eV along c.", "Up to 12 eV, the mean ε₂, smoothed by 0.1 eV, has peaks of 2.5 at 5.4 eV, 4.7 at 7.1 eV and 3.0 at 11.0 eV.", "Spin–orbit coupling, which is left out, narrows the least direct gap by 0.53 eV, and may move the onsets by as much.", "The remaining notes are on the crystal's structure and ground state.", "The crystal lies 16 meV per atom above another structure of this formula, one built by analogy with a form of RbLaSe₂O₈, in space group P2_1/c.", "Without spin–orbit coupling, a wide gap in r²SCAN of an oxide of Bi is typically within about 10% of the measured edge of absorption."]}, "run_times": {"this_property": ["HSE06 single point with band energies (12 atoms, 32 k-points, bands at 2 k-points): 22 s on 16 vCPUs (Intel Xeon).", "r²SCAN single point with independent-particle optics (12 atoms, 81 k-points, 94 bands, k·p interpolation between the k-points): 37 s on 4 vCPUs (Intel Xeon).", "r²SCAN single point with independent-particle optics (12 atoms, 81 k-points, 1 k-point for the optics, 23 empty bands): 14 s on 4 vCPUs (Intel Xeon).", "Together these used 9.3 vCPU-minutes."]}}